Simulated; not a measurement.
{"formula": "CsCaZrF7", "space_group": "Cmcm", "property": "electric field gradients and quadrupole couplings", "method": {"name": "r²SCAN", "program": "dft", "known_error": "In our tests on 74 crystals, 83 quadrupole couplings of various elements lay typically 10% from the measured ones, and within 25% four times in five, though small ones can be far off."}, "notes": ["The gradients are for atoms at rest. Vzz is the tensor's principal value of largest size. A coupling is the size of eQVzz/h, for the isotope's tabulated quadrupole moment Q (Stone, IAEA, INDC(NDS)-0833, 2021). A site's number counts its element's sites in the structure's order.", "The remaining notes are on the crystal's structure and ground state.", "The gap of a halide in r²SCAN is typically 25 to 35% too narrow, by our tests."], "caution": "Some of these results are doubtful; see the notes after them.", "values": {"sites": {"Cs": {"Vzz_1e21_V_per_m2": -8.64, "asymmetry": 0.75, "isotope": "133Cs", "quadrupole_coupling_size_MHz": 0.717, "highest_NQR_line_MHz": 0.144}, "Ca": {"Vzz_1e21_V_per_m2": -2.31, "asymmetry": 0.32, "Vzz_axis": "along a (towards a neighbouring F)", "isotope": "43Ca", "quadrupole_coupling_size_MHz": 2.28, "highest_NQR_line_MHz": 0.483}, "Zr": {"Vzz_1e21_V_per_m2": 2.47, "asymmetry": 0.21, "isotope": "91Zr", "quadrupole_coupling_size_MHz": 10.5, "highest_NQR_line_MHz": 3.12}, "F1": {"Vzz_1e21_V_per_m2": 5.94, "asymmetry": 0.95}, "F2": {"Vzz_1e21_V_per_m2": 3.87, "asymmetry": 0.09}, "F3": {"Vzz_1e21_V_per_m2": 4.66, "asymmetry": 0.88}, "F4": {"Vzz_1e21_V_per_m2": 4.41, "asymmetry": 0.86}}}, "structure": {"cell": {"a": 6.886, "b": 11.402, "c": 8.632}, "sites": [["Cs", "4a", 0, 0, 0], ["Ca", "4c", 0, 0.3099, 0.25], ["Zr", "4c", 0, 0.692, 0.25], ["F", "4c", 0, 0.5116, 0.25], ["F", "8f", 0, 0.301, 0.5146], ["F", "8g", 0.1758, 0.8435, 0.25], ["F", "8g", 0.2067, 0.1442, 0.25]], "relaxed_in": "r²SCAN", "starting_structure": "a guess, made by putting other elements into another crystal's structure, and relaxing or resizing it with learned potentials"}, "ground_state": {"method": "r²SCAN", "program": "dft", "energy_above_hull_meV_per_atom": 0, "magnetic_order": "none"}, "notes_on_the_results": {"notes": ["Where the asymmetry is near 1, Vzz's sign and axis say little."]}, "run_times": {"this_property": ["r²SCAN single point with electric field gradients (20 atoms, 144 k-points): 11 s on 16 vCPUs (Intel Xeon)."]}}